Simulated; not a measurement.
{"formula": "HfTi5N4", "space_group": "C2/m", "property": "relaxed structure and formation energy", "method": {"name": "r²SCAN", "program": "dft", "known_error": "On compounds other than oxides and halides in our tests, it missed measured formation enthalpies by 0.06 eV per atom and volumes by 1.6% on average. Its competing phases and elements may have used any of our builds. Put on one zero, their energies agreed within 0.13 meV per atom in nine of ten, but about one magnetic run in fifty ended in another state."}, "notes": ["A learned potential took the relaxation's first steps, and DFT finished it. No distortion of lower symmetry was looked for, except any that an order of spins or orbitals brings, so the crystal may be unstable against one.", "The values with spin–orbit coupling rest on a further run, with no atom moved. All the others leave it out.", "The hull is built from a list of measured and predicted phases of these elements, in the same method. Most of those were relaxed by a learned potential and then loosely by DFT, which in a few left the potential's cell as it was.", "In our tests the cohesive energies of 22 transition metals missed by 0.4 eV per atom on average, and a compound carries its elements' errors in proportion.", "The states at the Fermi level are averaged over about 0.1 eV.", "A label such as Ti1 counts that element's sites, in the structure's order.", "The formation energy is relative to hcp Hf, ω-Ti (lower in r²SCAN than its usual form) and N₂ molecules.", "Our list of phases has no other structure of this formula, so none was compared."], "structure": {"cell": {"a": 13.018, "b": 3.056, "c": 6.128, "beta": 104.74}, "sites": [["Hf", "2a", 0, 0, 0], ["Ti", "2c", 0, 0, 0.5], ["Ti", "4i", 0.3262, 0, 0.6771], ["Ti", "4i", 0.3338, 0, 0.1506], ["N", "4i", 0.1716, 0, 0.0885], ["N", "4i", 0.4949, 0, 0.7358]], "relaxed_in": "r²SCAN", "before_relaxation": {"source": "a calculated one from the Alexandria database", "space_group": "C2/m", "cell": {"a": 13.083, "b": 3.068, "c": 6.151, "beta": 104.83}, "sites": [["Hf", "2a", 0, 0, 0], ["Ti", "2c", 0, 0, 0.5], ["Ti", "4i", 0.3266, 0, 0.6769], ["Ti", "4i", 0.3341, 0, 0.15], ["N", "4i", 0.1718, 0, 0.0894], ["N", "4i", 0.4949, 0, 0.7361]]}}, "values": {"formation_energy_eV_per_atom": -1.598, "energy_above_hull_meV_per_atom": 78, "cohesive_energy_eV_per_atom": 6.49, "band_gap_eV": 0.0, "states_at_fermi_level_per_eV_per_atom": 0.51, "unenhanced_sommerfeld_coefficient_mJ_per_K2_per_mol_of_atoms": 1.2, "density_g_per_cm3": 6.68, "volume_Å3_per_atom": 11.79, "magnetic_order": "none", "formation_energy_with_spin_orbit_eV_per_atom": -1.597, "band_gap_with_spin_orbit_eV": 0.0, "states_at_fermi_level_with_spin_orbit_per_eV_per_atom": 0.51, "dimensions_of_bonding": 3, "is_polar": false, "nearest_neighbours_Å": {"Ti–N": 2.05, "Hf–N": 2.16}, "neighbours": {"Hf": "6 N (2 at 2.16 and 4 at 2.21 Å), 10 Ti (4 at 2.98, 4 at 3.02 and 2 at 3.06 Å) and 2 Hf at 3.06 Å [HfN₆ octahedron]", "Ti1": "4 N at 2.12 Å, 10 Ti (4 at 3.04, 2 at 3.06 and 4 at 3.14 Å) and 2 Hf at 3.06 Å", "Ti2": "3 N (2 at 2.09 and 1 at 2.13 Å), 10 Ti at 2.88 to 3.25 Å and 2 Hf at 3.02 Å", "Ti3": "4 N (1 at 2.05, 2 at 2.11 and 1 at 2.16 Å), 10 Ti at 2.88 to 3.25 Å and 2 Hf at 2.98 Å", "N1": "5 Ti (1 at 2.05, 2 at 2.09 and 2 at 2.11 Å) and 1 Hf at 2.16 Å", "N2": "4 Ti (2 at 2.12, 1 at 2.13 and 1 at 2.16 Å) and 2 Hf at 2.21 Å"}, "lowest_mixture_of_other_formulas": [{"formula": "HfTi2N2", "space_group": "Immm", "share_of_atoms": 0.5, "formation_energy_eV_per_atom": -1.675, "structure_is_from": "Alexandria"}, {"formula": "Ti6N5", "space_group": "C2/m", "share_of_atoms": 0.275, "formation_energy_eV_per_atom": -1.854, "structure_is_from": "Alexandria"}, {"formula": "Ti2N", "space_group": "P4_2/mnm", "share_of_atoms": 0.225, "formation_energy_eV_per_atom": -1.458, "structure_is_from": "the Materials Project"}], "energy_above_that_mixture_meV_per_atom": 78}, "notes_on_the_results": {"notes": ["Through its 6 N, Hf shares edges with 2 Hf and 10 Ti, and corners with 6 Ti. Through its 4 N, Ti1 shares edges with 2 Hf and 2 Ti, and corners with 4 Hf and 8 Ti (Ti–N–Ti 91 to 95°). Through its 3 N, Ti2 shares edges with 2 Hf and 1 Ti, and corners with 9 Ti (Ti–N–Ti 92 to 179°). Through its 4 N, Ti3 shares edges with 2 Hf and 3 Ti, and corners with 1 Hf and 9 Ti (Ti–N–Ti 91 to 179°).", "No lower state came from starting with parallel or opposed spins. The first, coarse run had moments, which died in the relaxation."]}, "run_times": {"relaxation_and_ground_state": ["The learned potential PET-MAD, first guess at the structure, which DFT may not use (10 atoms): 9 s on 4 vCPUs (Intel Xeon).", "r²SCAN single point, 12 runs: from 8 s (10 atoms, 96 k-points, spin-polarised) to 1.9 min (20 atoms, 144 k-points, spin-polarised, light settings) on 4 vCPUs, summing to 6.7 min.", "r²SCAN relaxation (10 atoms, 288 k-points, spin-polarised, 6 steps): 13 s on 16 vCPUs (AMD EPYC).", "r²SCAN relaxation (10 atoms, 288 k-points, spin-polarised, 6 steps): 4 s on one H100 GPU.", "r²SCAN single point with band energies (10 atoms, 450 k-points, bands at 497 k-points): 23 s on 4 vCPUs (AMD EPYC 9R45).", "r²SCAN single point with density of states (10 atoms, 200 k-points, 1,600-point k-mesh for the density of states): 23 s on 4 vCPUs (Intel Xeon Platinum 8488C).", "r²SCAN+SOC single point with density of states (10 atoms, 200 k-points, 1,600-point k-mesh for the density of states): 23 s on 16 vCPUs (AMD EPYC).", "Together these used 40 vCPU-minutes and 4 s of an H100."]}}